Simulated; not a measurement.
{"formula": "Sc4Pd2ZnGa", "space_group": "R-3m", "property": "plasma frequency and Fermi velocity", "method": {"name": "r²SCAN", "program": "The DFT code and BoltzTraP2 26.3.1", "known_error": "In our tests on 28 metals, its plasma frequencies missed the measured ones by 13% in the median and were mostly too high, most of all in the magnets Fe and FeSn, at 1.7 and 2.6 times the measured."}, "notes": ["BoltzTraP2 interpolated the bands from 1030 irreducible k-points. The sums over the Fermi surface are at 300 K, without spin–orbit coupling. The plasma frequency is Drude's, unscreened. All electrons are taken to have one mean free path λ, which isn't calculated. Correlations that make electrons heavier are left out."], "values": {"plasma_frequency_eV": 5.02, "rms_fermi_velocity_1e5_m_per_s": 5.53, "resistivity_times_mean_free_path_1e-16_ohm_m2": 11.0, "lowest_plasma_frequency_eV": 5.0, "highest_plasma_frequency_eV": 5.03, "resistivity_times_mean_free_path_along_best_axis_1e-16_ohm_m2": 11.0, "resistivity_times_mean_free_path_along_worst_axis_1e-16_ohm_m2": 11.1}, "structure": {"cell": {"a": 4.693, "c": 23.018}, "sites": [["Sc", "6c", 0, 0, 0.1246], ["Sc", "6c", 0, 0, 0.3746], ["Pd", "6c", 0, 0, 0.2505], ["Zn", "3a", 0, 0, 0], ["Ga", "3b", 0, 0, 0.5]], "relaxed_in": "r²SCAN", "starting_structure": "a calculated one from the Alexandria database"}, "ground_state": {"method": "r²SCAN", "program": "dft", "energy_above_hull_meV_per_atom": 23, "magnetic_order": "none"}, "notes_on_the_results": {"notes": ["The plasma frequency is 5.03 eV in the ab plane and 5.00 along c, with a root mean square of 5.02. On their own k-mesh, these sums have 0.58 states per eV and atom at the Fermi level.", "The resistivity times λ is 11.0 × 10⁻¹⁶ Ω m² in the ab plane and 11.1 along c, with a harmonic mean of 11.0."]}, "run_times": {"this_property": ["r²SCAN single point with band energies, 2 runs (8 atoms, 338 k-points): 12 s (bands at 58 k-points) and 22 s (bands at 144 k-points) on 4 vCPUs (AMD EPYC).", "r²SCAN single point with band energies, 5 runs (8 atoms, 338 k-points): from 13 s (bands at 320 k-points) to 20 s (bands at 1,030 k-points) on 16 vCPUs (AMD EPYC), summing to 77 s.", "BoltzTraP2, band interpolation and Boltzmann transport, 4 runs (8 atoms, 6 bands): from 6 s (58 irreducible k-points) to 10 s (1,030 irreducible k-points) on 4 vCPUs (AMD EPYC), summing to 29 s.", "Together these used 25 vCPU-minutes."]}}